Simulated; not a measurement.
{"formula": "Tl3Bi2AsTe6", "space_group": "C2/m", "property": "electric field gradients and quadrupole couplings", "method": {"name": "r²SCAN+rVV10", "program": "dft", "known_error": "In our tests on 74 crystals, 83 quadrupole couplings of various elements lay typically 10% from the measured ones, and within 25% four times in five, though small ones can be far off."}, "notes": ["The gradients are for atoms at rest. Vzz is the tensor's principal value of largest size. A coupling is the size of eQVzz/h, for the isotope's tabulated quadrupole moment Q (Stone, IAEA, INDC(NDS)-0833, 2021, and for Bi arXiv:2503.19488). A site's number counts its element's sites in the structure's order. The gradients are calculated with harder PAW data than usual, which can change the gradients at elements other than Bi by about a tenth.", "Spin–orbit coupling is left out, which can move the gradients at and beside Tl, Bi and Te. In our tests it moved some heavy elements' by next to nothing, and Bi's in Bi₂Se₃ by over half.", "The remaining notes are on the crystal's structure and ground state.", "Without spin–orbit coupling, the gap in r²SCAN+rVV10 of a compound of Pb, Bi or Po can be far wider than the real one, as it is in PbTe and Bi₂Te₃.", "With spin–orbit coupling a gap in r²SCAN+rVV10 is usually too narrow, so it needn't be nearer the real one than the gap without."], "caution": "Some of these results are doubtful; see the notes after them.", "values": {"sites": {"Tl1": {"Vzz_1e21_V_per_m2": -7.91, "asymmetry": 0.68}, "Tl2": {"Vzz_1e21_V_per_m2": -6.04, "asymmetry": 0.05}, "Bi": {"Vzz_1e21_V_per_m2": -2.49, "asymmetry": 0.34, "Vzz_axis": "along c", "isotope": "209Bi", "quadrupole_coupling_size_MHz": 25.4, "highest_NQR_line_MHz": 4.2}, "As": {"Vzz_1e21_V_per_m2": 0.85, "asymmetry": 0.92, "isotope": "75As", "quadrupole_coupling_size_MHz": 6.43, "highest_NQR_line_MHz": 3.63}, "Te1": {"Vzz_1e21_V_per_m2": 8.9, "asymmetry": 0.17}, "Te2": {"Vzz_1e21_V_per_m2": 9.21, "asymmetry": 0.13}}}, "structure": {"cell": {"a": 7.683, "b": 13.269, "c": 8.213, "beta": 107.99}, "sites": [["Tl", "2a", 0, 0, 0], ["Tl", "4g", 0, 0.3225, 0], ["Bi", "4h", 0, 0.1655, 0.5], ["As", "2d", 0, 0.5, 0.5], ["Te", "4i", 0.2622, 0, 0.7236], ["Te", "8j", 0.2274, 0.3436, 0.7153]], "relaxed_in": "r²SCAN+rVV10", "starting_structure": "a calculated one from the Alexandria database"}, "ground_state": {"method": "r²SCAN+rVV10", "program": "dft", "energy_above_hull_meV_per_atom": 14, "magnetic_order": "none"}, "notes_on_the_results": {"notes": ["By Löwdin's projections, Bi's p orbital along the axis of Vzz holds 0.86 electrons, and the two across it 0.86 each on average. These counts move charge from anions to cations, so they compare only between sites with like neighbours, and to about 0.03 electron. In our tests an imbalance of under 0.2 electron followed the gradient poorly.", "Where the asymmetry is near 1, Vzz's sign and axis say little."]}, "run_times": {"this_property": ["r²SCAN+rVV10 single point with electric field gradients (12 atoms, 100 k-points, 800 eV cutoff): 28 s on 16 vCPUs (Intel Xeon).", "r²SCAN+rVV10 single point (12 atoms, 100 k-points): 9 s on 16 vCPUs (AMD EPYC).", "Together these used 9.9 vCPU-minutes."]}}